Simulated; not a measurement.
{"material": "amorphous Al₄₆Pb₂₃Ge₁₆Zr₁₅ oxide", "nominal_atomic_percent": {"Al": 18.11, "Ge": 6.3, "O": 60.63, "Pb": 9.06, "Zr": 5.91}, "how_its_cells_were_made": "The learned potential PET-MAD-S 1.6 cooled 6 melts of about 100 atoms (starting temperature 3300 to 3700 K) at 72 to 82 K/ps, with its pressure corrected to DFT's, to 45% of their starting temperature, and then to 300 K in a few ps. VASP, in r²SCAN+rVV10 without spin, then relaxed each glass's atoms and volume at 0 K. Springs kept the hot anions from pairing. So fast a quench leaves more disorder than a real glass has, and the composition may really crystallise or unmix.", "cells": 6, "density": {"method": "The volume that VASP's r²SCAN+rVV10 gave after the learned potential's quench.", "known_error": "It was 4% from the measured density (root mean square) in 45 oxide glasses and dense films.", "g_per_cm3": 5.09}, "thermal_conductivity": {"method": "Calculated by the harmonic theory of Allen and Feldman, in r²SCAN+rVV10 without spin, by our plane-wave PAW DFT code. That relaxed each cell's atoms again at its volume, to 0.003 eV/Å, and found its force constants by perturbation theory, at 500 eV and Γ. They were interpolated to 4×4×4 wavevectors, with the long-ranged forces of the Born charges. A mode's diffusivity sums its couplings to the others by the heat flux, and we gave that sum's delta function a Gaussian's standard deviation of 1.2 meV, which is four spacings of the lower half of the modes. The modes have Bose–Einstein statistics, and the structure is frozen at every temperature. Anharmonicity, the long free paths of sound waves, any electrons' heat and a film's interfaces are left out.", "known_error": "It usually reads low, and it failed its check on films. For about 55 bulk oxide glasses at room temperature, it gave a median 0.8 of the measured value, and 0.65 to 1.1 for eight in ten. About a quarter of those were measured as diffusivities, which we multiplied by our own heat capacities. For 19 oxide and nitride films the median was 0.8 too, but that range was 0.5 to 1.6, and it predicted the changes between one laboratory's films no better than assuming none. In–Zn and In–Ga–Zn oxides read 0.45 to 0.75, and no oxide of Hf or Zr could be checked. Other temperatures are nearly unchecked, and the cold values can be much lower still, as Si₃N₄'s was at 100 K.", "numerical_tests": "In tests on three to fourteen oxide cells each, other k-points, a higher cutoff or HSE06 moved the value at 300 K by under 2%. Twice the atoms moved Al₂O₃'s by 2%, and SiO₂'s by −1 ± 8%. VASP's force constants, with our own sum, agreed within 3% in two cells.", "cautions": ["Some of these results are doubtful; see the notes after them."], "at_300_k_w_per_m_k": 0.675, "its_standard_error_over_the_cells": 0.01, "by_cell_at_300_k_w_per_m_k": {"1": 0.705, "2": 0.67, "3": 0.677, "4": 0.704, "5": 0.677, "6": 0.619}, "thermal_diffusivity_at_300_k_mm2_per_s": 0.32, "by_temperature_w_per_m_k": {"100 K": 0.328, "150 K": 0.463, "200 K": 0.558, "250 K": 0.626, "300 K": 0.675, "400 K": 0.738, "500 K": 0.774, "600 K": 0.796}, "notes_on_the_results": {"cautions": ["In cells 2 and 6, some interpolated modes away from Γ are imaginary, and are left out."]}}, "minimum_thermal_conductivity": {"method": "Cahill and Pohl's formula, for comparison, with the speeds of sound from Voigt's averages of VASP's r²SCAN+rVV10 elastic constants. For those a learned potential proposed how the ions follow a strain.", "known_error": "For about 75 oxides and nitrides, the value at 300 K was a median 1.0 times the measured one, and 0.7 to 1.6 for eight in ten. Such cells' Young's moduli average about a fifth under the measured ones, so the speeds are probably a tenth low.", "longitudinal_and_transverse_speeds_km_per_s": [4.43, 2.36], "at_300_k_w_per_m_k": 0.81, "at_high_temperature_w_per_m_k": 0.88}, "thermodynamics": {"method": "Our harmonic sums over the same r²SCAN+rVV10 modes of our DFT code, at constant volume.", "known_error": "They weren't checked against measurements. They leave out anharmonicity, expansion, the glass transition and the configurational entropy.", "heat_capacity_j_per_g_k": {"100 K": 0.176, "150 K": 0.258, "200 K": 0.323, "250 K": 0.375, "300 K": 0.414, "400 K": 0.468, "500 K": 0.501, "600 K": 0.521}, "vibrational_entropy_at_300_k_j_per_k_and_mole_of_atoms": 19.8, "zero_point_energy_mev_per_atom": 74.9}, "vibrations": {"method": "Our sums over the same harmonic r²SCAN+rVV10 modes and Allen–Feldman diffusivities of our DFT code, with the cells pooled. A participation ratio is 1 where all atoms share a mode's energy equally.", "known_error": "They weren't checked against measurements. In four cells of various glasses, VASP's wavenumbers agreed within about 5 cm⁻¹ (root mean square). So small a cell describes the lowest band poorly, and overstates a localised mode's participation ratio.", "columns": ["per cent of the modes", "their mean diffusivity in mm²/s", "per cent of the conductivity at 300 K", "their mean participation ratio at Γ", "per cent of the infrared intensity at Γ, by the Born charges of every cell"], "by_wavenumber_per_cm": {"0 to 100": [12.0, 0.351, 18.1, 0.13, 1.8], "100 to 200": [15.0, 0.39, 24.2, 0.39, 4.2], "200 to 300": [15.4, 0.374, 22.2, 0.43, 8.9], "300 to 400": [13.4, 0.339, 15.8, 0.41, 13.2], "400 to 500": [10.4, 0.267, 8.4, 0.32, 12.3], "500 to 600": [8.9, 0.213, 4.8, 0.26, 13.4], "600 to 700": [7.0, 0.172, 2.5, 0.19, 13.8], "700 to 800": [8.0, 0.169, 2.2, 0.16, 17.2], "800 to 900": [7.0, 0.183, 1.7, 0.15, 10.7], "900 to 1000": [2.6, 0.099, 0.3, 0.05, 4.1], "1000 to 1100": [0.3, 0.013, 0.0, 0.02, 0.5]}}, "dielectric_response": {"method": "Perturbation theory in r²SCAN+rVV10 by our DFT code, on a shifted 2×2×2 mesh, with the ions' part from the harmonic modes at Γ. One soft mode can dominate that part in a cell, so these are medians over every cell.", "known_error": "These weren't themselves checked against measurements. In 356 oxide cells both constants were a median 2% above those of a method in VASP, whose static constant erred by about 25% against measured oxides. That one was 1.6 to 1.8 times too high for five of nine films with much La or Zr, and only 0.4 to 0.6 of the four highest measured constants, those of Nb₂O₅, SrTa₂O₆, LaLuO₃ and a bismuth borate.", "electronic_dielectric_constant": 3.59, "static_dielectric_constant": 13.8, "mean_born_charges_e": {"Al": 2.8, "Ge": 3.33, "O": -2.09, "Pb": 2.95, "Zr": 4.69}}, "run_times": ["r²SCAN+rVV10 relaxation, perturbation theory with a field and Allen–Feldman sums in our DFT code, 6 runs (99 to 102 atoms): 452 to 571 s each on 16 vCPUs (AMD EPYC)."]}